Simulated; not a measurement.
{"formula": "Y7PBr12", "space_group": "R-3", "property": "refractive index and optical absorption", "method": {"name": "r²SCAN+rVV10 by independent particles, moved to HSE06's gap, without excitons, local fields, phonons or spin–orbit coupling", "program": "dft"}, "notes": ["Coordinates of k are in the reciprocal axes of the conventional cell."], "caution": "Some of these results are doubtful; see the notes after them.", "values": {"refractive_index_at_589_nm": null, "onset_of_direct_absorption_at_1_per_μm_eV": null}, "structure": {"cell": {"a": 14.431, "c": 9.726}, "sites": [["Y", "3a", 0, 0, 0], ["Y", "18f", 0.0467, 0.1664, 0.3483], ["P", "3b", 0, 0, 0.5], ["Br", "18f", 0.0202, 0.5877, 0.1652], ["Br", "18f", 0.0515, 0.1837, 0.8401]], "relaxed_in": "r²SCAN+rVV10", "starting_structure": "a calculated one from the Alexandria database"}, "ground_state": {"method": "r²SCAN+rVV10", "program": "dft", "energy_above_hull_meV_per_atom": 3, "magnetic_order": "none"}, "notes_on_the_results": {"notes": ["The unshifted direct gap is under 0.15 eV. The dipoles grow as one over that gap, and a shift doesn't shrink them, so the absorption near the edge can be far too high. So none of the figures in these notes is given as a value.", "Optical spectrum by independent particles, in the DFT code with r²SCAN+rVV10, without excitons, local fields, phonons or spin–orbit coupling. Every transition is moved up by 0.17 eV, which makes the least direct gap 0.25 eV, as in HSE06. That is also its band gap.", "The transition across r²SCAN+rVV10's least direct gap, at the zone-boundary point k = (0.5, 0, 0.5), is weak: its Kane energy 2|p|²/m is 0.08 eV, as a mean over polarisations (0.02 across c and 0.20 along c). The first one at that point whose mean Kane energy is 1 eV or more lies 1.48 eV higher.", "Averaged over polarisations, absorption reaches 1 per μm (10⁴ cm⁻¹) at 0.25 eV, which is at the band gap of 0.25 eV, and 10 per μm at 0.79 eV. At 589 nm (2.10 eV) it is 37 per μm.", "The polarisations' onsets lie close together: their spread, from where one reaches 1 per μm to where all do, is 0.04 eV.", "Up to 7 eV, the mean ε₂, smoothed by 0.1 eV, has peaks of 9.0 at 0.9 eV, 10 at 2.0 eV, 0.94 at 4.5 eV and 4.6 at 5.8 eV.", "With the ions held, the mean permittivity is 14.86 in the static limit, for a long-wave index of 3.85 and a birefringence of 2.162. At 589 nm the mean refractive index is 2.59 (2.69 across c and 2.45 along c), with a birefringence of 0.238. That photon's energy lies above the direct gap, so the index there is the real part of a complex one, and can change fast with the wavelength. The mean index doesn't rise from 656 nm to 486, where it is 3.55 and 1.80, so it has no Abbe number.", "Sunlight (AM1.5G) offers 69.0 mA/cm² above the band gap of 0.25 eV, of which a film 500 nm thick on a mirror, with no reflection at its front, absorbs 68.7. With only the radiative loss of a perfect absorber with that gap, the film's efficiency would be 2.9%.", "The shift exceeds the gap that it corrects, so the strength of the absorption near the edge is uncertain.", "The remaining notes are on the crystal's structure and ground state.", "In r²SCAN+rVV10, a gap as narrow as this crystal's is often half the real one, or less."], "on_the_method": {"known_error": "Our tests don't cover a spectrum that fails its checks."}}, "run_times": {"this_property": ["HSE06 single point with band energies, 3 runs (20 atoms, 3×3×3 k-mesh): from 25 s (bands at 3 k-points) to 37 s (bands at 9 k-points) on 16 vCPUs (AMD EPYC), summing to 95 s.", "r²SCAN+rVV10 single point with independent-particle optics (20 atoms, 4×4×4 k-mesh, 221 bands, k·p interpolation between the k-points): 31 s on 16 vCPUs (AMD EPYC).", "r²SCAN+rVV10 single point with independent-particle optics (20 atoms, 4×4×4 k-mesh, 1 k-point for the optics, 61 empty bands): 13 s on 16 vCPUs (AMD EPYC).", "Together these used 37 vCPU-minutes."]}}